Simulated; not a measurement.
{"formula": "BaZn2As2", "space_group": "Pnma", "property": "lattice thermal conductivity", "of": {"temperature_K": 300}, "method": {"name": "the phonons' Boltzmann equation with three-phonon, four-phonon and isotope scattering, and wave-like tunnelling between branches, on forces from r²SCAN", "program": "The DFT code, phono3py 4.13 and FourPhonon 1.3, with our own scripts for the force constants", "known_error": "In our test of r²SCAN near 300 K on 44 crystals that are bonded in three dimensions, it lay typically 13% above single crystals' measured values and 50% above polycrystals', and one in ten was off by a factor of 2."}, "notes": ["The conductivity is a mean over directions, for the perfect lattice as it is at 0 K, whether or not that survives to this temperature.", "The force constants were fitted to the forces in 70 randomly displaced supercells, with Born charges found by perturbation theory with r²SCAN.", "The strongest bonds set the cubic forces' share, which says little of a loosely held atom.", "The carriers' medians are weighted by the heat that each mode carries, and that of the free path needn't be the product of the other two. These medians follow whichever modes still carry the heat, so more scattering can raise them.", "Branches are counted from the lowest at each wavevector.", "The phonons' mesh has 325 wavevectors, and a listed mode's share of the heat is that of all its equivalent wavevectors together. The modes nearest Γ also stand for the longer waves that the mesh misses, so their shares, and those of the lowest frequencies, depend on the mesh.", "Tunnelling between branches is in the conductivity, and is left out of the shares of the heat and of the medians.", "An element's sites are numbered in the order in which the structure lists them.", "Wavevectors q are in the reciprocal axes of the conventional cell."], "caution": "The crystal's structure or ground state is in some doubt; see the notes after the results.", "values": {"conductivity_W_per_m_K": 2.2, "conductivity_by_axis_W_per_m_K": {"a": 1.7, "b": 2.9, "c": 1.9}, "isotopically_pure_conductivity_W_per_m_K": 2.2, "conductivity_in_100_nm_grains_W_per_m_K": 1.6, "conductivity_by_axis_within_one_100_nm_grain_W_per_m_K": {"a": 1.2, "b": 2.2, "c": 1.3}, "frequency_below_which_heat_is_carried_in_100_nm_grains_cm-1": {"50%": 51, "90%": 122}, "percent_of_heat_by_the_lowest_three_branches_in_100_nm_grains": 48, "lattice_thermal_diffusivity_mm2_per_s": 1.3, "isochoric_heat_capacity_MJ_per_m3_K": 1.72, "heat_carriers": {"median_free_path_nm": 25, "median_speed_km_per_s": 2.0, "median_lifetime_ps": 12, "percent_of_heat_capacity_that_carries_half_the_heat": 0.9}, "frequency_below_which_heat_is_carried_cm-1": {"50%": 39, "90%": 112}, "percent_of_heat_by_frequency_cm-1": {"0 to 20": 10, "20 to 40": 40, "40 to 60": 19, "60 to 80": 12, "80 to 100": 7, "100 to 120": 4, "120 to 140": 4, "over 140": 4}, "percent_of_heat_by_branch": {"1": 20, "2": 18, "3": 23, "4": 3, "5": 3, "6": 3, "7 to 60": 30}, "modes_that_carry_the_most_heat": [{"branch": 3, "at": "q = (0, 1/13, 0)", "equivalent_wavevectors": 2, "frequency_cm-1": 25, "speed_km_per_s": 4.1, "lifetime_ps": 48, "percent_of_heat": 3.8}, {"branch": 3, "at": "q = (0, 0, 1/5)", "equivalent_wavevectors": 2, "frequency_cm-1": 27, "speed_km_per_s": 4.3, "lifetime_ps": 41, "percent_of_heat": 3.6}, {"branch": 3, "at": "q = (1/5, 0, 0)", "equivalent_wavevectors": 2, "frequency_cm-1": 25, "speed_km_per_s": 3.7, "lifetime_ps": 44, "percent_of_heat": 3.2}, {"branch": 3, "at": "q = (1/5, 1/13, 1/5)", "equivalent_wavevectors": 8, "frequency_cm-1": 44, "speed_km_per_s": 3.7, "lifetime_ps": 13, "percent_of_heat": 2.7}, {"branch": 3, "at": "q = (0, 1/13, 1/5)", "equivalent_wavevectors": 4, "frequency_cm-1": 36, "speed_km_per_s": 4.0, "lifetime_ps": 19, "percent_of_heat": 2.5}, {"branch": 1, "at": "q = (1/5, 1/13, 0)", "equivalent_wavevectors": 4, "frequency_cm-1": 20, "speed_km_per_s": 2.1, "lifetime_ps": 65, "percent_of_heat": 2.5}, {"branch": 3, "at": "q = (1/5, 0, 1/5)", "equivalent_wavevectors": 4, "frequency_cm-1": 36, "speed_km_per_s": 3.8, "lifetime_ps": 16, "percent_of_heat": 2.1}, {"branch": 2, "at": "q = (0, 1/13, 1/5)", "equivalent_wavevectors": 4, "frequency_cm-1": 21, "speed_km_per_s": 2.4, "lifetime_ps": 43, "percent_of_heat": 2.0}], "heat_capacity_weighted_anharmonic_linewidth_percent_of_frequency": 1.9, "cubic_forces_at_classical_thermal_displacements_percent_of_harmonic": 22, "four_phonon_percent_of_heat_carrying_phonons_scattering": 6, "tunnelling_percent_of_conductivity": 7}, "structure": {"cell": {"a": 10.032, "b": 4.246, "c": 10.874}, "sites": [["Ba", "4c", 0.247, 0.25, 0.3262], ["Zn", "4c", 0.048, 0.25, 0.6172], ["Zn", "4c", 0.099, 0.25, 0.0505], ["As", "4c", 0.3504, 0.25, 0.0399], ["As", "4c", 0.4788, 0.25, 0.6595]], "relaxed_in": "r²SCAN", "starting_structure": "a measured one from the Crystallography Open Database"}, "ground_state": {"method": "r²SCAN", "program": "dft", "energy_above_hull_meV_per_atom": 0, "magnetic_order": "none"}, "notes_on_the_results": {"notes": ["The conductivity would be 7% higher without four-phonon scattering, and 1% lower in the relaxation-time approximation.", "Our own correction for the longest sound waves, which phono3py's mesh samples poorly, gives 14% of the conductivity.", "The grains' walls are taken to scatter every phonon. The conductivity in grains includes 0.16 W/(m K) of tunnelling, which was calculated again with the walls' scattering added to the modes' widths. The values by axis within one grain include tunnelling.", "Tunnelling isn't calculated again for the mean values without four-phonon scattering and with one isotope of each element, but is held at 0.16 W/(m K).", "By the fitted force constants, the lowest optical mode at Γ is 49 cm⁻¹, moving the atoms mostly along b, with 42% of its kinetic energy on Ba, 32% on Zn (22% on Zn2) and 26% on As (13% on As1 and 12% on As2); and the lowest mode of the waves that double the cell, at q = (0, 0, 1/2), is 33 cm⁻¹, moving the atoms mostly along b, with 35% of its kinetic energy on Ba, 33% on As (17% on As2 and 16% on As1) and 31% on Zn (18% on Zn2 and 13% on Zn1). Under 40 cm⁻¹ the fit can be off by tens of cm⁻¹, and can hide a weak instability. A mode can be low because its atoms are heavy, so these shares needn't show which atom is held most loosely.", "A separate calculation of its harmonic spectrum, by frozen waves, found no imaginary mode at its own wavevectors.", "The remaining notes are on the crystal's structure and ground state.", "Learned potentials relaxed some other structures of this formula and put them higher, and DFT didn't calculate them, so one may still be lower.", "At its size, the gap in r²SCAN is typically 20 to 40% too narrow, by our tests, and can be under half the real one."]}, "run_times": {"this_property": ["Drawing of randomly displaced supercells: 2 s on 4 vCPUs (Intel Xeon).", "r²SCAN single point, 54 runs: from 13 s (80 atoms, 4 k-points) to 2.0 min (100 atoms, 18 k-points) on 16 vCPUs, summing to 28 min.", "r²SCAN single point, 3 runs (100 atoms): from 3 s (4 k-points) to 4 s (8 k-points) on one H100 GPU, summing to 9 s.", "r²SCAN single point, 17 runs: from 35 s (80 atoms, 4 k-points) to 4.8 min (100 atoms, 2×2×2 k-mesh) on 4 vCPUs, summing to 32 min.", "r²SCAN DFPT permittivity and Born charges with their ground state (20 atoms, 84 k-points, further k-points of its own for the field's response): 9.5 min on 16 vCPUs (Intel Xeon).", "phono3py and FourPhonon, phonon Boltzmann transport with three-phonon scattering and randomly sampled four-phonon processes, after a fit of force constants to given forces (20 atoms, 325 three-phonon q-points): 5.5 min on 16 vCPUs (AMD EPYC).", "Together these used 14 vCPU-hours and 9 s of an H100."]}}